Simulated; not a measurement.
{"material": "amorphous Ge₀.₆Al₀.₄O₁.₈ on 4H-SiC", "family": "amorphous insulators on GaN and silicon carbide", "design": {"channel": "4H-SiC", "host": "Ge", "guest": "Al", "share": 0.4, "nitrogen": 0}, "what": "one periodic stack of amorphous Ge₀.₆Al₀.₄O₁.₈ and 4H-SiC(0001), with two interfaces", "formula": "Al16C120Ge24H24O84Si120", "method": "Quenched from the melt with the learned potential PET-MAD, and partly relaxed in r²SCAN with the channel's inner planes held. The barriers use this stack's line-up, HSE06 edges for the channel, and dielectric-dependent PBE0 edges for the vibrating glass. The channel is two mirrored halves, whose backs are capped with hydrogen and face each other across a gap.", "check_against_measurements": {"summary": "Barriers for holes were compared with 18 photoemission values from three groups, mostly of simple oxides on GaN. A change of insulator within one group's values was 0.63 eV off, against 1.03 eV for predicting no change, but among the metal oxides alone it was hardly better than predicting no change. Barriers for electrons failed the same check (1.6 eV off, no better than no change), and oxynitrides, the interface's own dipole and the other properties are unchecked.", "properties": {"barrier for holes": {"bar": "missed, with an error in a change of 0.63 eV, where 0.5 was allowed and predicting no change gives 1.03", "least_change_taken_as_resolved": "0.65 eV"}}, "failed": {"barrier for electrons": "an error in a change of 1.63 eV, against a bar of 0.50 and 1.60 for predicting no change"}}, "known_limit": "Against 12 measured cases on GaN and SiC, ten of this method's conduction edges were within about 0.8 eV, as often high as low. MgO's was about 3 eV too low, and that of an oxide of Al and Ti 1.5 eV too high. So a change in the barrier for electrons between insulators was no better than predicting none.", "caveats": ["By our own rule, a cell is partly crystallised if its cations' strongest Bragg peak is over half a perfect crystal's. Glassy ones have 0.15 to 0.4 of it, and some lie between.", "The hybrid's gaps of these glasses can miss those of real films by about 2 eV either way. Silica's is 9.9 eV against a measured 8.9 (Afanas'ev and Stesmans, 2000), and MgO's barriers on GaN are 2.3 eV for holes and 0.1 for electrons, against a measured 1.2 and 2.8 (Supardan and colleagues, 2019)."], "quench_ps": 14.7, "partly_crystallised": false, "strongest_bragg_peak_of_the_cations": 0.25, "barriers_ev": {"electrons": 0.137, "holes": 3.386}, "r2scan_gap_at_one_k_point_ev": 2.449, "largest_force_left_ev_angstrom": 0.049, "structure_from_learned_potential": {"lattice_angstrom": [[9.228, 5.328, 0.0], [-9.228, 5.328, 0.0], [0.0, 0.0, 47.288]], "sites_fractional": [["Si", 0.004, 0.5005, 0.5816], ["Si", 0.1606, 0.8301, 0.5808], ["Si", 0.0032, 0.0056, 0.5774], ["Si", 0.1671, 0.3374, 0.5785], ["Si", 0.3346, 0.6724, 0.5805], ["Si", 0.3327, 0.1711, 0.5801], ["Si", 0.4961, 0.4985, 0.58], ["Si", 0.6677, 0.8355, 0.5788], ["Si", 0.5022, 0.0014, 0.5787], ["Si", 0.6675, 0.3358, 0.5809], ["Si", 0.8316, 0.6714, 0.5806], ["Si", 0.836, 0.1693, 0.5789], ["C", 0.1654, 0.6678, 0.5671], ["C", 0.3302, 0.9992, 0.5681], ["C", 0.1688, 0.1722, 0.5649], ["C", 0.3333, 0.5048, 0.5662], ["C", 0.5012, 0.8347, 0.5659], ["C", 0.5016, 0.3346, 0.5663], ["C", 0.6652, 0.6664, 0.5667], ["C", 0.8334, 0.002, 0.5656], ["C", 0.6684, 0.1697, 0.5663], ["C", 0.837, 0.5045, 0.5686], ["C", 0.9989, 0.8337, 0.5661], ["C", 0.0005, 0.3367, 0.566], ["Si", 0.1659, 0.6666, 0.5268], ["Si", 0.3322, 0.9997, 0.527], ["Si", 0.1675, 0.1681, 0.5259], ["Si", 0.3334, 0.501, 0.5265], ["Si", 0.5, 0.8331, 0.5263], ["Si", 0.5003, 0.3335, 0.5267], ["Si", 0.6663, 0.6661, 0.5266], ["Si", 0.833, 0.0004, 0.526], ["Si", 0.6669, 0.1674, 0.5265], ["Si", 0.8343, 0.5011, 0.5274], ["Si", 0.9998, 0.8327, 0.5263], ["Si", 0.0001, 0.3343, 0.5262], ["C", 0.1667, 0.5, 0.5131], ["C", 0.3333, 0.8333, 0.5131], ["C", 0.1667, 1.0, 0.5131], ["C", 0.3333, 0.3333, 0.5131], ["C", 0.5, 0.6667, 0.5131], ["C", 0.5, 0.1667, 0.5131], ["C", 0.6667, 0.5, 0.5131], ["C", 0.8333, 0.8333, 0.5131], ["C", 0.6667, 1.0, 0.5131], ["C", 0.8333, 0.3333, 0.5131], ["C", 0.0, 0.6667, 0.5131], ["C", 0.0, 0.1667, 0.5131], ["Si", 0.1667, 0.5, 0.473], ["Si", 0.3333, 0.8333, 0.473], ["Si", 0.1667, 1.0, 0.473], ["Si", 0.3333, 0.3333, 0.473], ["Si", 0.5, 0.6667, 0.473], ["Si", 0.5, 0.1667, 0.473], ["Si", 0.6667, 0.5, 0.473], ["Si", 0.8333, 0.8333, 0.473], ["Si", 0.6667, 1.0, 0.473], ["Si", 0.8333, 0.3333, 0.473], ["Si", 0.0, 0.6667, 0.473], ["Si", 0.0, 0.1667, 0.473], ["C", 0.1667, 0.6667, 0.4597], ["C", 0.3333, 0.0, 0.4597], ["C", 0.1667, 0.1667, 0.4597], ["C", 0.3333, 0.5, 0.4597], ["C", 0.5, 0.8333, 0.4597], ["C", 0.5, 0.3333, 0.4597], ["C", 0.6667, 0.6667, 0.4597], ["C", 0.8333, 0.0, 0.4597], ["C", 0.6667, 0.1667, 0.4597], ["C", 0.8333, 0.5, 0.4597], ["C", 0.0, 0.8333, 0.4597], ["C", 0.0, 0.3333, 0.4597], ["Si", 0.1667, 0.6667, 0.4198], ["Si", 0.3333, 0.0, 0.4198], ["Si", 0.1667, 0.1667, 0.4198], ["Si", 0.3333, 0.5, 0.4198], ["Si", 0.5, 0.8333, 0.4198], ["Si", 0.5, 0.3333, 0.4198], ["Si", 0.6667, 0.6667, 0.4198], ["Si", 0.8333, 0.0, 0.4198], ["Si", 0.6667, 0.1667, 0.4198], ["Si", 0.8333, 0.5, 0.4198], ["Si", 0.0, 0.8333, 0.4198], ["Si", 0.0, 0.3333, 0.4198], ["C", 1.0, 0.5, 0.4066], ["C", 0.1667, 0.8333, 0.4066], ["C", 0.0, 0.0, 0.4066], ["C", 0.1667, 0.3333, 0.4066], ["C", 0.3333, 0.6667, 0.4066], ["C", 0.3333, 0.1667, 0.4066], ["C", 0.5, 0.5, 0.4066], ["C", 0.6667, 0.8333, 0.4066], ["C", 0.5, 1.0, 0.4066], ["C", 0.6667, 0.3333, 0.4066], ["C", 0.8333, 0.6667, 0.4066], ["C", 0.8333, 0.1667, 0.4066], ["Si", 1.0, 0.5, 0.3665], ["Si", 0.1667, 0.8333, 0.3665], ["Si", 0.0, 0.0, 0.3665], ["Si", 0.1667, 0.3333, 0.3665], ["Si", 0.3333, 0.6667, 0.3665], ["Si", 0.3333, 0.1667, 0.3665], ["Si", 0.5, 0.5, 0.3665], ["Si", 0.6667, 0.8333, 0.3665], ["Si", 0.5, 1.0, 0.3665], ["Si", 0.6667, 0.3333, 0.3665], ["Si", 0.8333, 0.6667, 0.3665], ["Si", 0.8333, 0.1667, 0.3665], ["C", 0.1667, 0.6667, 0.3532], ["C", 0.3333, 0.0, 0.3532], ["C", 0.1667, 0.1667, 0.3532], ["C", 0.3333, 0.5, 0.3532], ["C", 0.5, 0.8333, 0.3532], ["C", 0.5, 0.3333, 0.3532], ["C", 0.6667, 0.6667, 0.3532], ["C", 0.8333, 0.0, 0.3532], ["C", 0.6667, 0.1667, 0.3532], ["C", 0.8333, 0.5, 0.3532], ["C", 0.0, 0.8333, 0.3532], ["C", 0.0, 0.3333, 0.3532], ["H", 0.1667, 0.6667, 0.3306], ["H", 0.3333, 0.0, 0.3306], ["H", 0.1667, 0.1667, 0.3306], ["H", 0.3333, 0.5, 0.3306], ["H", 0.5, 0.8333, 0.3306], ["H", 0.5, 0.3333, 0.3306], ["H", 0.6667, 0.6667, 0.3306], ["H", 0.8333, 0.0, 0.3306], ["H", 0.6667, 0.1667, 0.3306], ["H", 0.8333, 0.5, 0.3306], ["H", 0.0, 0.8333, 0.3306], ["H", 0.0, 0.3333, 0.3306], ["Si", 0.004, 0.5051, 0.9992], ["Si", 0.1646, 0.8364, 0.9999], ["Si", 0.0031, 0.0092, 0.0003], ["Si", 0.1691, 0.3379, 0.0018], ["Si", 0.3419, 0.6713, 0.9984], ["Si", 0.3372, 0.1709, 0.0004], ["Si", 0.4991, 0.5033, 0.999], ["Si", 0.6711, 0.8389, 0.0017], ["Si", 0.4976, 0.9977, 0.9999], ["Si", 0.6697, 0.333, 0.9987], ["Si", 0.8363, 0.6744, 0.9997], ["Si", 0.8364, 0.1718, 0.0009], ["C", 0.1721, 0.6706, 0.012], ["C", 0.3339, 0.0026, 0.0131], ["C", 0.1702, 0.17, 0.0137], ["C", 0.3365, 0.5042, 0.0135], ["C", 0.5031, 0.8362, 0.0137], ["C", 0.5049, 0.3387, 0.0121], ["C", 0.6656, 0.6676, 0.013], ["C", 0.8361, 0.0049, 0.014], ["C", 0.6654, 0.1667, 0.0129], ["C", 0.8344, 0.5032, 0.012], ["C", 0.0007, 0.84, 0.0138], ["C", 0.0022, 0.3384, 0.0141], ["Si", 0.1679, 0.667, 0.0525], ["Si", 0.3333, 0.0004, 0.0531], ["Si", 0.167, 0.1664, 0.0535], ["Si", 0.3342, 0.5013, 0.0532], ["Si", 0.5002, 0.8337, 0.0534], ["Si", 0.5014, 0.3348, 0.0528], ["Si", 0.6659, 0.6661, 0.0531], ["Si", 0.8339, 0.0008, 0.0536], ["Si", 0.6662, 0.1667, 0.053], ["Si", 0.8334, 0.5004, 0.0526], ["Si", 0.0002, 0.8347, 0.0533], ["Si", 0.0004, 0.3346, 0.0535], ["C", 0.1667, 0.5, 0.0664], ["C", 0.3333, 0.8333, 0.0664], ["C", 0.1667, 1.0, 0.0664], ["C", 0.3333, 0.3333, 0.0664], ["C", 0.5, 0.6667, 0.0664], ["C", 0.5, 0.1667, 0.0664], ["C", 0.6667, 0.5, 0.0664], ["C", 0.8333, 0.8333, 0.0664], ["C", 0.6667, 1.0, 0.0664], ["C", 0.8333, 0.3333, 0.0664], ["C", 0.0, 0.6667, 0.0664], ["C", 0.0, 0.1667, 0.0664], ["Si", 0.1667, 0.5, 0.1065], ["Si", 0.3333, 0.8333, 0.1065], ["Si", 0.1667, 1.0, 0.1065], ["Si", 0.3333, 0.3333, 0.1065], ["Si", 0.5, 0.6667, 0.1065], ["Si", 0.5, 0.1667, 0.1065], ["Si", 0.6667, 0.5, 0.1065], ["Si", 0.8333, 0.8333, 0.1065], ["Si", 0.6667, 1.0, 0.1065], ["Si", 0.8333, 0.3333, 0.1065], ["Si", 0.0, 0.6667, 0.1065], ["Si", 0.0, 0.1667, 0.1065], ["C", 0.1667, 0.6667, 0.1198], ["C", 0.3333, 0.0, 0.1198], ["C", 0.1667, 0.1667, 0.1198], ["C", 0.3333, 0.5, 0.1198], ["C", 0.5, 0.8333, 0.1198], ["C", 0.5, 0.3333, 0.1198], ["C", 0.6667, 0.6667, 0.1198], ["C", 0.8333, 0.0, 0.1198], ["C", 0.6667, 0.1667, 0.1198], ["C", 0.8333, 0.5, 0.1198], ["C", 0.0, 0.8333, 0.1198], ["C", 0.0, 0.3333, 0.1198], ["Si", 0.1667, 0.6667, 0.1597], ["Si", 0.3333, 0.0, 0.1597], ["Si", 0.1667, 0.1667, 0.1597], ["Si", 0.3333, 0.5, 0.1597], ["Si", 0.5, 0.8333, 0.1597], ["Si", 0.5, 0.3333, 0.1597], ["Si", 0.6667, 0.6667, 0.1597], ["Si", 0.8333, 0.0, 0.1597], ["Si", 0.6667, 0.1667, 0.1597], ["Si", 0.8333, 0.5, 0.1597], ["Si", 0.0, 0.8333, 0.1597], ["Si", 0.0, 0.3333, 0.1597], ["C", 1.0, 0.5, 0.1729], ["C", 0.1667, 0.8333, 0.1729], ["C", 0.0, 0.0, 0.1729], ["C", 0.1667, 0.3333, 0.1729], ["C", 0.3333, 0.6667, 0.1729], ["C", 0.3333, 0.1667, 0.1729], ["C", 0.5, 0.5, 0.1729], ["C", 0.6667, 0.8333, 0.1729], ["C", 0.5, 1.0, 0.1729], ["C", 0.6667, 0.3333, 0.1729], ["C", 0.8333, 0.6667, 0.1729], ["C", 0.8333, 0.1667, 0.1729], ["Si", 1.0, 0.5, 0.213], ["Si", 0.1667, 0.8333, 0.213], ["Si", 0.0, 0.0, 0.213], ["Si", 0.1667, 0.3333, 0.213], ["Si", 0.3333, 0.6667, 0.213], ["Si", 0.3333, 0.1667, 0.213], ["Si", 0.5, 0.5, 0.213], ["Si", 0.6667, 0.8333, 0.213], ["Si", 0.5, 1.0, 0.213], ["Si", 0.6667, 0.3333, 0.213], ["Si", 0.8333, 0.6667, 0.213], ["Si", 0.8333, 0.1667, 0.213], ["C", 0.1667, 0.6667, 0.2263], ["C", 0.3333, 0.0, 0.2263], ["C", 0.1667, 0.1667, 0.2263], ["C", 0.3333, 0.5, 0.2263], ["C", 0.5, 0.8333, 0.2263], ["C", 0.5, 0.3333, 0.2263], ["C", 0.6667, 0.6667, 0.2263], ["C", 0.8333, 0.0, 0.2263], ["C", 0.6667, 0.1667, 0.2263], ["C", 0.8333, 0.5, 0.2263], ["C", 0.0, 0.8333, 0.2263], ["C", 0.0, 0.3333, 0.2263], ["H", 0.1667, 0.6667, 0.2489], ["H", 0.3333, 0.0, 0.2489], ["H", 0.1667, 0.1667, 0.2489], ["H", 0.3333, 0.5, 0.2489], ["H", 0.5, 0.8333, 0.2489], ["H", 0.5, 0.3333, 0.2489], ["H", 0.6667, 0.6667, 0.2489], ["H", 0.8333, 0.0, 0.2489], ["H", 0.6667, 0.1667, 0.2489], ["H", 0.8333, 0.5, 0.2489], ["H", 0.0, 0.8333, 0.2489], ["H", 0.0, 0.3333, 0.2489], ["O", 0.1314, 0.8067, 0.6172], ["Ge", 0.5294, 0.4912, 0.6777], ["O", 0.2088, 0.38, 0.8327], ["O", 0.6611, 0.8136, 0.7172], ["O", 0.8493, 0.1865, 0.9669], ["O", 0.6894, 0.073, 0.8725], ["Al", 0.3206, 0.3326, 0.6301], ["O", 0.9822, 0.8623, 0.9224], ["O", 0.4716, 0.0713, 0.9156], ["O", 0.9894, 0.0261, 0.9647], ["Al", 0.0693, 0.7528, 0.9345], ["Ge", 0.4038, 0.901, 0.9327], ["O", 0.3787, 0.6831, 0.9645], ["O", 0.6068, 0.9313, 0.7751], ["O", 0.6196, 0.4452, 0.8016], ["Al", 0.0072, 0.3996, 0.7542], ["Al", 0.1843, 0.666, 0.6362], ["O", 0.5165, 0.0016, 0.6125], ["Al", 0.8852, 0.3417, 0.9462], ["O", 0.0159, 0.0031, 0.7121], ["Ge", 0.3729, 0.324, 0.942], ["O", 0.9683, 0.5738, 0.6798], ["O", 0.3546, 0.1866, 0.9658], ["O", 0.315, 0.884, 0.6594], ["O", 0.8407, 0.76, 0.8686], ["O", 0.0288, 0.4973, 0.6176], ["O", 0.168, 0.3415, 0.6136], ["O", 0.0787, 0.8364, 0.7531], ["O", 0.5495, 0.1552, 0.7615], ["O", 0.7671, 0.3649, 0.7178], ["Ge", 0.7396, 0.631, 0.7934], ["O", 0.9184, 0.6046, 0.9146], ["O", 0.324, 0.1842, 0.614], ["O", 0.1329, 0.8287, 0.6994], ["O", 0.2049, 0.5804, 0.6674], ["O", 0.3771, 0.121, 0.7072], ["O", 0.4411, 0.6436, 0.7566], ["Ge", 0.6621, 0.943, 0.6966], ["O", 0.8219, 0.4461, 0.8392], ["Al", 0.9898, 0.0599, 0.6785], ["Al", 0.5349, 0.7057, 0.9449], ["O", 0.8411, 0.2073, 0.7517], ["O", 0.1224, 0.6054, 0.7324], ["O", 0.4875, 0.9854, 0.9655], ["Al", 0.4446, 0.7712, 0.7806], ["O", 0.5788, 0.8949, 0.6638], ["Ge", 0.638, 0.3928, 0.8362], ["O", 0.5203, 0.8323, 0.9197], ["O", 0.849, 0.3066, 0.6612], ["O", 0.8932, 0.8818, 0.6574], ["Ge", 0.4978, 0.9857, 0.6481], ["Ge", 0.8105, 0.5191, 0.6994], ["O", 0.8439, 0.7036, 0.9661], ["Al", 0.8497, 0.8553, 0.948], ["Ge", 0.9387, 0.5284, 0.8099], ["Ge", 0.222, 0.4895, 0.8051], ["O", 0.0597, 0.2242, 0.6595], ["O", 0.6936, 0.7344, 0.816], ["Al", 0.8251, 0.2328, 0.7112], ["O", 0.6826, 0.3191, 0.9632], ["Al", 0.0496, 0.9084, 0.6345], ["O", 0.2755, 0.7652, 0.7807], ["O", 0.4753, 0.4846, 0.6139], ["Al", 0.6923, 0.3126, 0.6497], ["Ge", 0.6735, 0.6842, 0.8512], ["O", 0.8408, 0.0843, 0.6928], ["Al", 0.0647, 0.2035, 0.9427], ["Ge", 0.4773, 0.0717, 0.7295], ["Ge", 0.736, 0.7607, 0.6373], ["Ge", 0.8643, 0.2043, 0.8945], ["Ge", 0.979, 0.297, 0.6381], ["O", 0.7159, 0.1672, 0.8112], ["O", 0.8306, 0.0306, 0.9079], ["O", 0.0178, 0.3653, 0.7143], ["O", 0.9142, 0.4558, 0.7767], ["O", 0.5824, 0.7713, 0.8655], ["O", 0.4855, 0.5053, 0.9621], ["O", 0.5457, 0.1526, 0.6617], ["O", 0.6841, 0.8373, 0.9666], ["O", 0.2354, 0.7897, 0.9194], ["O", 0.1517, 0.8363, 0.9664], ["Al", 0.1343, 0.4532, 0.857], ["O", 0.3937, 0.6572, 0.8124], ["O", 0.7229, 0.6733, 0.7593], ["O", 0.676, 0.4502, 0.6712], ["O", 0.6291, 0.079, 0.7118], ["O", 0.8518, 0.1776, 0.6133], ["O", 0.2191, 0.2425, 0.9218], ["O", 0.7627, 0.2827, 0.9155], ["O", 0.8318, 0.6938, 0.6162], ["O", 0.6698, 0.8369, 0.6135], ["O", 0.3679, 0.359, 0.6656], ["O", 0.158, 0.4192, 0.7725], ["Ge", 0.2069, 0.7792, 0.749], ["O", 0.4593, 0.914, 0.8382], ["Ge", 0.6006, 0.0886, 0.841], ["O", 0.2752, 0.614, 0.8695], ["Ge", 0.5901, 0.2411, 0.9291], ["O", 0.3271, 0.6916, 0.6145], ["O", 0.9957, 0.2993, 0.9235], ["O", 0.6768, 0.3424, 0.6147], ["O", 0.5308, 0.5058, 0.7145], ["O", 0.9159, 0.6803, 0.8043], ["Ge", 0.8454, 0.7091, 0.9033], ["Al", 0.4075, 0.7359, 0.8477], ["Al", 0.6596, 0.909, 0.8929], ["O", 0.5236, 0.3555, 0.9207], ["O", 0.6089, 0.6635, 0.6629], ["O", 0.0132, 0.0066, 0.611], ["O", 0.0977, 0.5404, 0.8242], ["O", 0.5917, 0.4985, 0.8585], ["O", 0.9682, 0.314, 0.868], ["Ge", 0.094, 0.5372, 0.6966], ["O", 0.3696, 0.8829, 0.7295], ["O", 0.9953, 0.5013, 0.9648], ["Ge", 0.6872, 0.1178, 0.775], ["O", 0.1758, 0.3329, 0.9679], ["Ge", 0.001, 0.8407, 0.7203], ["Ge", 0.5808, 0.6544, 0.7374], ["Ge", 0.2633, 0.9861, 0.6827], ["O", 0.5415, 0.2142, 0.8479], ["O", 0.7004, 0.7334, 0.9207], ["O", 0.8344, 0.6836, 0.7118], ["O", 0.1597, 0.0338, 0.6615]]}, "structure_after_r2scan": {"lattice_angstrom": [[9.228, 5.328, 0.0], [-9.228, 5.328, 0.0], [0.0, 0.0, 47.288]], "sites_fractional": [["Si", 0.0035, 0.5018, 0.581], ["Si", 0.1608, 0.8284, 0.5804], ["Si", 0.0006, 0.9996, 0.5774], ["Si", 0.163, 0.3323, 0.5784], ["Si", 0.333, 0.6683, 0.5803], ["Si", 0.3314, 0.1659, 0.5798], ["Si", 0.4941, 0.4937, 0.5798], ["Si", 0.6669, 0.8299, 0.5791], ["Si", 0.5004, 0.9964, 0.5788], ["Si", 0.6676, 0.3308, 0.5808], ["Si", 0.8293, 0.6641, 0.5795], ["Si", 0.8336, 0.1627, 0.5783], ["C", 0.1664, 0.667, 0.5664], ["C", 0.3306, 0.9968, 0.5677], ["C", 0.1666, 0.168, 0.5653], ["C", 0.3303, 0.4996, 0.5666], ["C", 0.5007, 0.8308, 0.5662], ["C", 0.5008, 0.3305, 0.5666], ["C", 0.6626, 0.6616, 0.5664], ["C", 0.8319, 0.9966, 0.5654], ["C", 0.6666, 0.1645, 0.5664], ["C", 0.8346, 0.4993, 0.5677], ["C", 0.9973, 0.8298, 0.5659], ["C", 0.9981, 0.3333, 0.5664], ["Si", 0.1664, 0.6669, 0.5266], ["Si", 0.3324, 0.9992, 0.5269], ["Si", 0.167, 0.1675, 0.5259], ["Si", 0.3326, 0.5, 0.5265], ["Si", 0.5001, 0.8325, 0.5263], ["Si", 0.5004, 0.3328, 0.5267], ["Si", 0.6657, 0.6653, 0.5264], ["Si", 0.8326, 0.9991, 0.5259], ["Si", 0.6666, 0.1664, 0.5265], ["Si", 0.8338, 0.5, 0.527], ["Si", 0.9996, 0.8321, 0.5262], ["Si", 0.9999, 0.3338, 0.5263], ["C", 0.1667, 0.5, 0.5131], ["C", 0.3333, 0.8333, 0.5131], ["C", 0.1667, 1.0, 0.5131], ["C", 0.3333, 0.3333, 0.5131], ["C", 0.5, 0.6667, 0.5131], ["C", 0.5, 0.1667, 0.5131], ["C", 0.6667, 0.5, 0.5131], ["C", 0.8333, 0.8333, 0.5131], ["C", 0.6667, 1.0, 0.5131], ["C", 0.8333, 0.3333, 0.5131], ["C", 0.0, 0.6667, 0.5131], ["C", 0.0, 0.1667, 0.5131], ["Si", 0.1667, 0.5, 0.473], ["Si", 0.3333, 0.8333, 0.473], ["Si", 0.1667, 1.0, 0.473], ["Si", 0.3333, 0.3333, 0.473], ["Si", 0.5, 0.6667, 0.473], ["Si", 0.5, 0.1667, 0.473], ["Si", 0.6667, 0.5, 0.473], ["Si", 0.8333, 0.8333, 0.473], ["Si", 0.6667, 1.0, 0.473], ["Si", 0.8333, 0.3333, 0.473], ["Si", 0.0, 0.6667, 0.473], ["Si", 0.0, 0.1667, 0.473], ["C", 0.1667, 0.6667, 0.4597], ["C", 0.3333, 0.0, 0.4597], ["C", 0.1667, 0.1667, 0.4597], ["C", 0.3333, 0.5, 0.4597], ["C", 0.5, 0.8333, 0.4597], ["C", 0.5, 0.3333, 0.4597], ["C", 0.6667, 0.6667, 0.4597], ["C", 0.8333, 0.0, 0.4597], ["C", 0.6667, 0.1667, 0.4597], ["C", 0.8333, 0.5, 0.4597], ["C", 0.0, 0.8333, 0.4597], ["C", 0.0, 0.3333, 0.4597], ["Si", 0.1667, 0.6667, 0.4198], ["Si", 0.3333, 0.0, 0.4198], ["Si", 0.1667, 0.1667, 0.4198], ["Si", 0.3333, 0.5, 0.4198], ["Si", 0.5, 0.8333, 0.4198], ["Si", 0.5, 0.3333, 0.4198], ["Si", 0.6667, 0.6667, 0.4198], ["Si", 0.8333, 0.0, 0.4198], ["Si", 0.6667, 0.1667, 0.4198], ["Si", 0.8333, 0.5, 0.4198], ["Si", 0.0, 0.8333, 0.4198], ["Si", 0.0, 0.3333, 0.4198], ["C", 1.0, 0.5, 0.4066], ["C", 0.1667, 0.8333, 0.4066], ["C", 0.0, 0.0, 0.4066], ["C", 0.1667, 0.3333, 0.4066], ["C", 0.3333, 0.6667, 0.4066], ["C", 0.3333, 0.1667, 0.4066], ["C", 0.5, 0.5, 0.4066], ["C", 0.6667, 0.8333, 0.4066], ["C", 0.5, 1.0, 0.4066], ["C", 0.6667, 0.3333, 0.4066], ["C", 0.8333, 0.6667, 0.4066], ["C", 0.8333, 0.1667, 0.4066], ["Si", 1.0, 0.5, 0.3665], ["Si", 0.1667, 0.8333, 0.3665], ["Si", 0.0, 0.0, 0.3665], ["Si", 0.1667, 0.3333, 0.3665], ["Si", 0.3333, 0.6667, 0.3665], ["Si", 0.3333, 0.1667, 0.3665], ["Si", 0.5, 0.5, 0.3665], ["Si", 0.6667, 0.8333, 0.3665], ["Si", 0.5, 1.0, 0.3665], ["Si", 0.6667, 0.3333, 0.3665], ["Si", 0.8333, 0.6667, 0.3665], ["Si", 0.8333, 0.1667, 0.3665], ["C", 0.1667, 0.6667, 0.3532], ["C", 0.3333, 0.0, 0.3532], ["C", 0.1667, 0.1667, 0.3532], ["C", 0.3333, 0.5, 0.3532], ["C", 0.5, 0.8333, 0.3532], ["C", 0.5, 0.3333, 0.3532], ["C", 0.6667, 0.6667, 0.3532], ["C", 0.8333, 0.0, 0.3532], ["C", 0.6667, 0.1667, 0.3532], ["C", 0.8333, 0.5, 0.3532], ["C", 0.0, 0.8333, 0.3532], ["C", 0.0, 0.3333, 0.3532], ["H", 0.1667, 0.6667, 0.3306], ["H", 0.3333, 0.0, 0.3306], ["H", 0.1667, 0.1667, 0.3306], ["H", 0.3333, 0.5, 0.3306], ["H", 0.5, 0.8333, 0.3306], ["H", 0.5, 0.3333, 0.3306], ["H", 0.6667, 0.6667, 0.3306], ["H", 0.8333, 0.0, 0.3306], ["H", 0.6667, 0.1667, 0.3306], ["H", 0.8333, 0.5, 0.3306], ["H", 0.0, 0.8333, 0.3306], ["H", 0.0, 0.3333, 0.3306], ["Si", 0.0021, 0.5012, 0.999], ["Si", 0.1631, 0.8338, 0.0], ["Si", 0.0024, 0.0069, 0.0], ["Si", 0.1674, 0.336, 0.002], ["Si", 0.3385, 0.6686, 0.9994], ["Si", 0.3363, 0.1689, 0.0005], ["Si", 0.4979, 0.5007, 0.9999], ["Si", 0.6694, 0.8369, 0.0014], ["Si", 0.4963, 0.9952, 1.0], ["Si", 0.6686, 0.3301, 0.9988], ["Si", 0.8349, 0.6751, 0.9988], ["Si", 0.8336, 0.1689, 0.0012], ["C", 0.1694, 0.668, 0.0121], ["C", 0.3325, 0.0004, 0.0129], ["C", 0.1693, 0.1683, 0.0136], ["C", 0.3349, 0.5018, 0.0137], ["C", 0.502, 0.8344, 0.0138], ["C", 0.5039, 0.3366, 0.0122], ["C", 0.6645, 0.6664, 0.0129], ["C", 0.8351, 0.0023, 0.0136], ["C", 0.6634, 0.1642, 0.0133], ["C", 0.8335, 0.5029, 0.0112], ["C", 0.9999, 0.8382, 0.0135], ["C", 0.0004, 0.3357, 0.0143], ["Si", 0.1672, 0.6664, 0.0526], ["Si", 0.3329, 0.9999, 0.053], ["Si", 0.1667, 0.1659, 0.0534], ["Si", 0.3339, 0.5008, 0.0534], ["Si", 0.5003, 0.8335, 0.0534], ["Si", 0.5013, 0.3344, 0.053], ["Si", 0.6658, 0.6659, 0.0531], ["Si", 0.8337, 0.0002, 0.0535], ["Si", 0.6657, 0.166, 0.0532], ["Si", 0.8332, 0.5005, 0.0523], ["Si", 0.9999, 0.8345, 0.0532], ["Si", 0.0001, 0.3341, 0.0535], ["C", 0.1667, 0.5, 0.0664], ["C", 0.3333, 0.8333, 0.0664], ["C", 0.1667, 1.0, 0.0664], ["C", 0.3333, 0.3333, 0.0664], ["C", 0.5, 0.6667, 0.0664], ["C", 0.5, 0.1667, 0.0664], ["C", 0.6667, 0.5, 0.0664], ["C", 0.8333, 0.8333, 0.0664], ["C", 0.6667, 1.0, 0.0664], ["C", 0.8333, 0.3333, 0.0664], ["C", 0.0, 0.6667, 0.0664], ["C", 0.0, 0.1667, 0.0664], ["Si", 0.1667, 0.5, 0.1065], ["Si", 0.3333, 0.8333, 0.1065], ["Si", 0.1667, 1.0, 0.1065], ["Si", 0.3333, 0.3333, 0.1065], ["Si", 0.5, 0.6667, 0.1065], ["Si", 0.5, 0.1667, 0.1065], ["Si", 0.6667, 0.5, 0.1065], ["Si", 0.8333, 0.8333, 0.1065], ["Si", 0.6667, 1.0, 0.1065], ["Si", 0.8333, 0.3333, 0.1065], ["Si", 0.0, 0.6667, 0.1065], ["Si", 0.0, 0.1667, 0.1065], ["C", 0.1667, 0.6667, 0.1198], ["C", 0.3333, 0.0, 0.1198], ["C", 0.1667, 0.1667, 0.1198], ["C", 0.3333, 0.5, 0.1198], ["C", 0.5, 0.8333, 0.1198], ["C", 0.5, 0.3333, 0.1198], ["C", 0.6667, 0.6667, 0.1198], ["C", 0.8333, 0.0, 0.1198], ["C", 0.6667, 0.1667, 0.1198], ["C", 0.8333, 0.5, 0.1198], ["C", 0.0, 0.8333, 0.1198], ["C", 0.0, 0.3333, 0.1198], ["Si", 0.1667, 0.6667, 0.1597], ["Si", 0.3333, 0.0, 0.1597], ["Si", 0.1667, 0.1667, 0.1597], ["Si", 0.3333, 0.5, 0.1597], ["Si", 0.5, 0.8333, 0.1597], ["Si", 0.5, 0.3333, 0.1597], ["Si", 0.6667, 0.6667, 0.1597], ["Si", 0.8333, 0.0, 0.1597], ["Si", 0.6667, 0.1667, 0.1597], ["Si", 0.8333, 0.5, 0.1597], ["Si", 0.0, 0.8333, 0.1597], ["Si", 0.0, 0.3333, 0.1597], ["C", 1.0, 0.5, 0.1729], ["C", 0.1667, 0.8333, 0.1729], ["C", 0.0, 0.0, 0.1729], ["C", 0.1667, 0.3333, 0.1729], ["C", 0.3333, 0.6667, 0.1729], ["C", 0.3333, 0.1667, 0.1729], ["C", 0.5, 0.5, 0.1729], ["C", 0.6667, 0.8333, 0.1729], ["C", 0.5, 1.0, 0.1729], ["C", 0.6667, 0.3333, 0.1729], ["C", 0.8333, 0.6667, 0.1729], ["C", 0.8333, 0.1667, 0.1729], ["Si", 1.0, 0.5, 0.213], ["Si", 0.1667, 0.8333, 0.213], ["Si", 0.0, 0.0, 0.213], ["Si", 0.1667, 0.3333, 0.213], ["Si", 0.3333, 0.6667, 0.213], ["Si", 0.3333, 0.1667, 0.213], ["Si", 0.5, 0.5, 0.213], ["Si", 0.6667, 0.8333, 0.213], ["Si", 0.5, 1.0, 0.213], ["Si", 0.6667, 0.3333, 0.213], ["Si", 0.8333, 0.6667, 0.213], ["Si", 0.8333, 0.1667, 0.213], ["C", 0.1667, 0.6667, 0.2263], ["C", 0.3333, 0.0, 0.2263], ["C", 0.1667, 0.1667, 0.2263], ["C", 0.3333, 0.5, 0.2263], ["C", 0.5, 0.8333, 0.2263], ["C", 0.5, 0.3333, 0.2263], ["C", 0.6667, 0.6667, 0.2263], ["C", 0.8333, 0.0, 0.2263], ["C", 0.6667, 0.1667, 0.2263], ["C", 0.8333, 0.5, 0.2263], ["C", 0.0, 0.8333, 0.2263], ["C", 0.0, 0.3333, 0.2263], ["H", 0.1667, 0.6667, 0.2489], ["H", 0.3333, 0.0, 0.2489], ["H", 0.1667, 0.1667, 0.2489], ["H", 0.3333, 0.5, 0.2489], ["H", 0.5, 0.8333, 0.2489], ["H", 0.5, 0.3333, 0.2489], ["H", 0.6667, 0.6667, 0.2489], ["H", 0.8333, 0.0, 0.2489], ["H", 0.6667, 0.1667, 0.2489], ["H", 0.8333, 0.5, 0.2489], ["H", 0.0, 0.8333, 0.2489], ["H", 0.0, 0.3333, 0.2489], ["O", 0.1376, 0.8136, 0.6163], ["Ge", 0.5368, 0.4645, 0.6767], ["O", 0.1965, 0.3256, 0.8346], ["O", 0.6519, 0.772, 0.7183], ["O", 0.8392, 0.1783, 0.9674], ["O", 0.681, 0.0226, 0.8748], ["Al", 0.3222, 0.3234, 0.6299], ["O", 0.9746, 0.8476, 0.9211], ["O", 0.4703, 0.0563, 0.9155], ["O", 0.9946, 0.0268, 0.9638], ["Al", 0.0669, 0.7461, 0.935], ["Ge", 0.3997, 0.8864, 0.9333], ["O", 0.3717, 0.6775, 0.9653], ["O", 0.5944, 0.8758, 0.7767], ["O", 0.6074, 0.394, 0.8016], ["Al", 0.0068, 0.3564, 0.7547], ["Al", 0.1803, 0.6368, 0.6359], ["O", 0.5087, 0.9912, 0.6129], ["Al", 0.8925, 0.3309, 0.9459], ["O", 0.0, 0.9543, 0.7142], ["Ge", 0.3906, 0.3247, 0.9417], ["O", 0.9568, 0.5351, 0.6848], ["O", 0.3549, 0.1836, 0.9657], ["O", 0.3201, 0.8638, 0.66], ["O", 0.8227, 0.7105, 0.87], ["O", 0.0281, 0.5095, 0.6155], ["O", 0.1589, 0.329, 0.6151], ["O", 0.065, 0.7772, 0.7534], ["O", 0.54, 0.1018, 0.764], ["O", 0.7482, 0.31, 0.7191], ["Ge", 0.7277, 0.5814, 0.7947], ["O", 0.9129, 0.5864, 0.918], ["O", 0.3175, 0.1728, 0.614], ["O", 0.1259, 0.7896, 0.6995], ["O", 0.193, 0.5454, 0.6672], ["O", 0.3775, 0.0803, 0.7085], ["O", 0.4335, 0.5916, 0.7573], ["Ge", 0.6513, 0.8968, 0.6965], ["O", 0.807, 0.389, 0.8388], ["Al", 0.9831, 0.0196, 0.6808], ["Al", 0.5249, 0.6915, 0.947], ["O", 0.832, 0.1573, 0.7543], ["O", 0.122, 0.552, 0.7326], ["O", 0.4868, 0.981, 0.9653], ["Al", 0.4327, 0.7148, 0.7818], ["O", 0.5662, 0.8532, 0.664], ["Ge", 0.6238, 0.3394, 0.8362], ["O", 0.5058, 0.8061, 0.9201], ["O", 0.8802, 0.3023, 0.6584], ["O", 0.8968, 0.859, 0.6566], ["Ge", 0.5027, 0.9613, 0.6482], ["Ge", 0.7939, 0.4698, 0.7024], ["O", 0.8411, 0.7122, 0.9654], ["Al", 0.8471, 0.866, 0.9454], ["Ge", 0.9273, 0.4771, 0.8103], ["Ge", 0.2102, 0.4353, 0.8069], ["O", 0.0571, 0.1797, 0.6605], ["O", 0.6798, 0.6824, 0.8174], ["Al", 0.8095, 0.1795, 0.7155], ["O", 0.6788, 0.3123, 0.9635], ["Al", 0.0632, 0.9124, 0.6339], ["O", 0.2631, 0.7074, 0.7814], ["O", 0.4702, 0.476, 0.6138], ["Al", 0.7138, 0.2928, 0.648], ["Ge", 0.6563, 0.6306, 0.8525], ["O", 0.8297, 0.0433, 0.6933], ["Al", 0.0847, 0.2024, 0.9431], ["Ge", 0.467, 0.0223, 0.7316], ["Ge", 0.7387, 0.7415, 0.6363], ["Ge", 0.8499, 0.1615, 0.8972], ["Ge", 0.9832, 0.2504, 0.6377], ["O", 0.7087, 0.1098, 0.8132], ["O", 0.8165, 0.9895, 0.9127], ["O", 0.0023, 0.3133, 0.7154], ["O", 0.9131, 0.4155, 0.7763], ["O", 0.5662, 0.7187, 0.867], ["O", 0.4872, 0.5029, 0.9621], ["O", 0.584, 0.1299, 0.663], ["O", 0.6783, 0.8332, 0.966], ["O", 0.2308, 0.7797, 0.9193], ["O", 0.1502, 0.8317, 0.9664], ["Al", 0.1191, 0.3976, 0.8585], ["O", 0.3803, 0.604, 0.8141], ["O", 0.7149, 0.629, 0.7608], ["O", 0.6764, 0.4146, 0.6716], ["O", 0.6183, 0.0253, 0.715], ["O", 0.8455, 0.1568, 0.6129], ["O", 0.2376, 0.253, 0.9213], ["O", 0.761, 0.2573, 0.9161], ["O", 0.8233, 0.67, 0.6148], ["O", 0.6721, 0.8251, 0.6141], ["O", 0.3689, 0.3424, 0.6653], ["O", 0.1499, 0.3649, 0.7741], ["Ge", 0.1954, 0.7234, 0.7497], ["O", 0.4479, 0.863, 0.8399], ["Ge", 0.5915, 0.0364, 0.843], ["O", 0.2573, 0.5612, 0.8704], ["Ge", 0.591, 0.2219, 0.9306], ["O", 0.3285, 0.6808, 0.6146], ["O", 0.9915, 0.2707, 0.9236], ["O", 0.677, 0.3294, 0.6148], ["O", 0.5331, 0.4683, 0.7139], ["O", 0.9033, 0.6287, 0.8057], ["Ge", 0.8334, 0.6832, 0.9059], ["Al", 0.3931, 0.6843, 0.8495], ["Al", 0.6507, 0.8556, 0.8954], ["O", 0.5357, 0.3454, 0.9205], ["O", 0.6208, 0.6393, 0.6631], ["O", 0.0086, 0.0, 0.6112], ["O", 0.0825, 0.4829, 0.8251], ["O", 0.5763, 0.444, 0.8584], ["O", 0.9529, 0.2564, 0.8689], ["Ge", 0.0789, 0.4837, 0.6962], ["O", 0.3568, 0.8344, 0.7307], ["O", 0.9971, 0.4913, 0.9645], ["Ge", 0.6766, 0.062, 0.7771], ["O", 0.1753, 0.3341, 0.9682], ["Ge", 0.9914, 0.7929, 0.721], ["Ge", 0.5767, 0.611, 0.7379], ["Ge", 0.2576, 0.9491, 0.6841], ["O", 0.5282, 0.1603, 0.8477], ["O", 0.6861, 0.716, 0.9193], ["O", 0.8216, 0.6386, 0.7136], ["O", 0.1614, 0.0104, 0.6644]]}, "definitions": "The barrier for holes is the channel's valence edge less the insulator's, and that for electrons is the insulator's conduction edge less the channel's. By our own rule, the glass's valence edge passes over one filled level for every 20 anions, which in oxides usually puts it 0.2 to 0.7 eV under the highest, and with nitrogen can put it further. Its conduction edge passes over up to as many empty levels that are spread over fewer than ten atoms.", "run_times": ["r²SCAN and HSE06 on the channel's crystal (8 atoms): 8 s on 16 vCPUs (Intel Xeon).", "melt, quench and vibrations of the glass with PET-MAD, 6 runs (112 atoms): 2,410 to 2,509 s each on 4 vCPUs (AMD EPYC).", "r²SCAN relaxation of the glass in the DFT code, 6 runs (112 atoms): 117 to 485 s each on 16 vCPUs (AMD EPYC, Intel Xeon).", "levels of the glass in the DFT code, once with HSE06 and twice with dielectric-dependent PBE0, 6 runs (112 atoms): 287 to 1,444 s each on 16 vCPUs (AMD EPYC, Intel Xeon).", "melt and quench of the insulator on the channel with PET-MAD, 10 runs (292 atoms): 1,281 to 2,148 s each on 16 vCPUs (AMD EPYC, Intel Xeon).", "r²SCAN relaxation of the stack in the DFT code, 10 runs (388 atoms): 254 to 782 s each on 16 vCPUs (Intel Xeon)."]}